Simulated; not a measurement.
{"material": "amorphous Si₃N₄ on 4H-SiC", "family": "amorphous insulators on GaN and silicon carbide", "design": {"channel": "4H-SiC", "host": "Si", "guest": "Si", "share": 0.4, "nitrogen": 1}, "what": "one cell of amorphous Si₃N₄", "formula": "N76Si57", "method": "Quenched from the melt with the learned potential PET-MAD, which also gave the vibrations, and relaxed with its cell in r²SCAN (our DFT code). The gap with vibrations is from one snapshot, so its difference from the gap at rest is noisy. A gap is at Γ. It passes over one filled level for every 20 anions, and up to as many empty ones that are spread over fewer than ten atoms. The optical permittivity is from r²SCAN in VASP.", "check_against_measurements": {"summary": "Barriers for holes were compared with 18 photoemission values from three groups, mostly of simple oxides on GaN. A change of insulator within one group's values was 0.63 eV off, against 1.03 eV for predicting no change, but among the metal oxides alone it was hardly better than predicting no change. Barriers for electrons failed the same check (1.6 eV off, no better than no change), and oxynitrides, the interface's own dipole and the other properties are unchecked.", "properties": {"barrier for holes": {"bar": "missed, with an error in a change of 0.63 eV, where 0.5 was allowed and predicting no change gives 1.03", "least_change_taken_as_resolved": "0.65 eV"}}, "failed": {"barrier for electrons": "an error in a change of 1.63 eV, against a bar of 0.50 and 1.60 for predicting no change"}}, "known_limit": "Against 12 measured cases on GaN and SiC, ten of this method's conduction edges were within about 0.8 eV, as often high as low. MgO's was about 3 eV too low, and that of an oxide of Al and Ti 1.5 eV too high. So a change in the barrier for electrons between insulators was no better than predicting none.", "caveats": ["By our own rule, a cell is partly crystallised if its cations' strongest Bragg peak is over half a perfect crystal's. Glassy ones have 0.15 to 0.4 of it, and some lie between.", "The hybrid's gaps of these glasses can miss those of real films by about 2 eV either way. Silica's is 9.9 eV against a measured 8.9 (Afanas'ev and Stesmans, 2000), and MgO's barriers on GaN are 2.3 eV for holes and 0.1 for electrons, against a measured 1.2 and 2.8 (Supardan and colleagues, 2019)."], "quench_ps": 14.1, "partly_crystallised": false, "density_g_cm3": 2.791, "optical_permittivity_zz": 3.832, "gap_ev": {"r2scan": 3.326, "hse06": 4.215, "dielectric_dependent_pbe0": 5.065, "dielectric_dependent_pbe0_with_vibrations": 4.549}, "cations": {"Si": {"anions_around": 4.0, "median_bond_angstrom": 1.738}}, "largest_force_left_ev_angstrom": 0.059, "structure_from_learned_potential": {"lattice_angstrom": [[11.682, 0.0, 0.0], [0.0, 11.682, 0.0], [0.0, 0.0, 11.682]], "sites_fractional": [["N", 0.4349, 0.8038, 0.1684], ["Si", 0.633, 0.283, 0.021], ["Si", 0.0984, 0.8668, 0.5895], ["Si", 0.8038, 0.288, 0.8133], ["N", 0.0357, 0.3832, 0.708], ["N", 0.0953, 0.4112, 0.2274], ["N", 0.8054, 0.6546, 0.3672], ["N", 0.9641, 0.7998, 0.2668], ["Si", 0.1759, 0.3264, 0.9235], ["N", 0.7376, 0.4175, 0.2818], ["Si", 0.0132, 0.6612, 0.7111], ["N", 0.8885, 0.5816, 0.192], ["N", 0.6914, 0.7137, 0.5592], ["Si", 0.3944, 0.5878, 0.8973], ["N", 0.8187, 0.9692, 0.6993], ["N", 0.8301, 0.5909, 0.9728], ["N", 0.8149, 0.8975, 0.4359], ["Si", 0.8638, 0.242, 0.437], ["Si", 0.8107, 0.3072, 0.2023], ["N", 0.4249, 0.6854, 0.7901], ["N", 0.6199, 0.8077, 0.3468], ["N", 0.2962, 0.4866, 0.3607], ["Si", 0.1485, 0.3005, 0.1481], ["N", 0.6583, 0.4311, 0.0342], ["N", 0.7108, 0.252, 0.4437], ["Si", 0.1273, 0.6624, 0.9564], ["N", 0.6306, 0.5803, 0.7104], ["N", 0.6897, 0.2367, 0.8947], ["Si", 0.4946, 0.8107, 0.8127], ["Si", 0.0744, 0.8677, 0.3366], ["Si", 0.674, 0.0722, 0.1898], ["Si", 0.3971, 0.7339, 0.0326], ["N", 0.4669, 0.5755, 0.5631], ["Si", 0.7766, 0.9232, 0.0501], ["Si", 0.5421, 0.7144, 0.2629], ["N", 0.1033, 0.1529, 0.665], ["Si", 0.2875, 0.8367, 0.4488], ["Si", 0.4845, 0.5778, 0.7121], ["N", 0.4436, 0.4578, 0.1403], ["Si", 0.1383, 0.0796, 0.7909], ["N", 0.2184, 0.8662, 0.3145], ["N", 0.2384, 0.9075, 0.5662], ["Si", 0.5651, 0.5335, 0.0859], ["Si", 0.37, 0.5945, 0.4512], ["Si", 0.1116, 0.8728, 0.8374], ["N", 0.0484, 0.5836, 0.5873], ["N", 0.8891, 0.3635, 0.5225], ["Si", 0.642, 0.3795, 0.3853], ["N", 0.4906, 0.2838, 0.9851], ["Si", 0.614, 0.1323, 0.4526], ["N", 0.6059, 0.0557, 0.7564], ["N", 0.6322, 0.6174, 0.191], ["N", 0.0027, 0.9965, 0.3194], ["Si", 0.4111, 0.2823, 0.4258], ["N", 0.9092, 0.1882, 0.8025], ["Si", 0.7392, 0.7688, 0.4328], ["Si", 0.3179, 0.954, 0.6793], ["Si", 0.9433, 0.6608, 0.305], ["Si", 0.4204, 0.4817, 0.2813], ["Si", 0.346, 0.9014, 0.2546], ["N", 0.6477, 0.8124, 0.7894], ["Si", 0.4329, 0.3411, 0.8546], ["N", 0.1236, 0.8031, 0.9563], ["N", 0.3092, 0.3697, 0.932], ["N", 0.4973, 0.6284, 0.9999], ["N", 0.9051, 0.2279, 0.2956], ["N", 0.8831, 0.1246, 0.5193], ["N", 0.4987, 0.3755, 0.3523], ["N", 0.3049, 0.2111, 0.3533], ["N", 0.716, 0.282, 0.6909], ["Si", 0.7072, 0.949, 0.7933], ["Si", 0.3852, 0.3483, 0.0618], ["N", 0.4128, 0.8956, 0.3885], ["N", 0.318, 0.2989, 0.5487], ["Si", 0.9015, 0.6745, 0.0687], ["N", 0.0053, 0.9706, 0.5766], ["Si", 0.8607, 0.9803, 0.5565], ["N", 0.7876, 0.9881, 0.9133], ["N", 0.8406, 0.8007, 0.0601], ["N", 0.8418, 0.4194, 0.858], ["N", 0.7998, 0.9917, 0.1872], ["N", 0.0439, 0.6079, 0.066], ["N", 0.3885, 0.075, 0.6406], ["N", 0.4481, 0.8851, 0.6967], ["N", 0.08, 0.7913, 0.7114], ["N", 0.0939, 0.3688, 0.0279], ["Si", 0.6153, 0.2023, 0.7716], ["N", 0.1423, 0.2101, 0.8576], ["Si", 0.4764, 0.9382, 0.0745], ["N", 0.6116, 0.9847, 0.0858], ["Si", 0.0103, 0.4698, 0.1154], ["Si", 0.1454, 0.4723, 0.3476], ["N", 0.1306, 0.1624, 0.2007], ["N", 0.2661, 0.6904, 0.4806], ["N", 0.6032, 0.0614, 0.3221], ["N", 0.4594, 0.6174, 0.3332], ["Si", 0.0312, 0.138, 0.3045], ["N", 0.8811, 0.381, 0.0967], ["N", 0.2288, 0.9665, 0.7917], ["N", 0.2834, 0.6408, 0.9799], ["N", 0.8601, 0.6537, 0.7365], ["N", 0.5079, 0.2123, 0.5082], ["Si", 0.4112, 0.2136, 0.6219], ["Si", 0.8939, 0.038, 0.8189], ["Si", 0.0239, 0.4303, 0.5747], ["N", 0.0965, 0.1654, 0.4365], ["Si", 0.7566, 0.5643, 0.2581], ["N", 0.0676, 0.7947, 0.4684], ["Si", 0.798, 0.4525, 0.9962], ["Si", 0.8978, 0.5593, 0.8472], ["Si", 0.2023, 0.2646, 0.4611], ["N", 0.0445, 0.5962, 0.8403], ["N", 0.5973, 0.9991, 0.5242], ["N", 0.3624, 0.0209, 0.1698], ["Si", 0.0357, 0.2517, 0.7514], ["Si", 0.6195, 0.582, 0.5625], ["N", 0.6965, 0.2177, 0.1451], ["N", 0.069, 0.5981, 0.356], ["Si", 0.878, 0.9233, 0.2927], ["N", 0.445, 0.8552, 0.9542], ["Si", 0.116, 0.6596, 0.4802], ["Si", 0.7194, 0.6992, 0.7098], ["Si", 0.0296, 0.1074, 0.5503], ["N", 0.4789, 0.2577, 0.7462], ["Si", 0.7487, 0.3514, 0.5706], ["Si", 0.284, 0.1485, 0.2178], ["N", 0.668, 0.457, 0.5076], ["N", 0.2935, 0.2691, 0.1351], ["Si", 0.5187, 0.0034, 0.6501], ["Si", 0.5566, 0.9332, 0.3953], ["N", 0.0285, 0.9966, 0.842], ["N", 0.12, 0.3903, 0.4661], ["N", 0.4376, 0.4783, 0.8086]]}, "structure_after_r2scan": {"lattice_angstrom": [[11.556, 0.054, -0.168], [0.054, 11.647, -0.0], [-0.168, -0.0, 11.785]], "sites_fractional": [["N", 0.4327, 0.8016, 0.1683], ["Si", 0.6328, 0.2826, 0.0195], ["Si", 0.1009, 0.8632, 0.5909], ["Si", 0.8036, 0.2897, 0.8131], ["N", 0.0415, 0.3846, 0.7096], ["N", 0.0953, 0.4115, 0.2257], ["N", 0.8054, 0.6532, 0.3672], ["N", 0.9602, 0.7995, 0.269], ["Si", 0.1706, 0.3329, 0.9203], ["N", 0.7381, 0.4173, 0.2816], ["Si", 0.0167, 0.6582, 0.7128], ["N", 0.8882, 0.5815, 0.1916], ["N", 0.6922, 0.7131, 0.5593], ["Si", 0.3924, 0.589, 0.8937], ["N", 0.8203, 0.969, 0.7008], ["N", 0.8306, 0.5919, 0.9713], ["N", 0.8153, 0.8964, 0.4378], ["Si", 0.8655, 0.2413, 0.4378], ["Si", 0.8105, 0.3083, 0.2018], ["N", 0.4251, 0.6864, 0.7885], ["N", 0.6199, 0.8075, 0.3459], ["N", 0.2962, 0.4864, 0.358], ["Si", 0.1453, 0.3007, 0.1448], ["N", 0.6563, 0.4315, 0.0315], ["N", 0.7116, 0.2522, 0.4438], ["Si", 0.1262, 0.6629, 0.9582], ["N", 0.6318, 0.5807, 0.7103], ["N", 0.6904, 0.2396, 0.8941], ["Si", 0.4959, 0.8114, 0.8137], ["Si", 0.0731, 0.866, 0.338], ["Si", 0.6707, 0.0744, 0.1912], ["Si", 0.3965, 0.7335, 0.0309], ["N", 0.4669, 0.5728, 0.5629], ["Si", 0.7749, 0.9273, 0.0514], ["Si", 0.541, 0.7127, 0.2634], ["N", 0.1067, 0.1533, 0.6659], ["Si", 0.2891, 0.8359, 0.4492], ["Si", 0.4839, 0.5779, 0.7111], ["N", 0.4428, 0.4569, 0.1397], ["Si", 0.1425, 0.0802, 0.7926], ["N", 0.2171, 0.863, 0.3148], ["N", 0.2399, 0.906, 0.5651], ["Si", 0.5634, 0.5324, 0.0855], ["Si", 0.3709, 0.5924, 0.4484], ["Si", 0.1146, 0.8726, 0.8366], ["N", 0.0512, 0.5826, 0.5888], ["N", 0.8911, 0.361, 0.5259], ["Si", 0.6442, 0.3804, 0.3841], ["N", 0.4884, 0.2823, 0.9841], ["Si", 0.6138, 0.1323, 0.4534], ["N", 0.6075, 0.0565, 0.7549], ["N", 0.6302, 0.6168, 0.1911], ["N", 0.0021, 0.9962, 0.3216], ["Si", 0.4129, 0.2827, 0.427], ["N", 0.9102, 0.1896, 0.8005], ["Si", 0.7398, 0.7672, 0.4342], ["Si", 0.319, 0.9554, 0.678], ["Si", 0.942, 0.6605, 0.3063], ["Si", 0.4203, 0.4797, 0.2798], ["Si", 0.3435, 0.8989, 0.2548], ["N", 0.6503, 0.8122, 0.7903], ["Si", 0.4298, 0.3427, 0.8547], ["N", 0.1189, 0.8039, 0.9554], ["N", 0.3064, 0.3747, 0.931], ["N", 0.497, 0.6278, 0.9981], ["N", 0.9046, 0.2288, 0.2977], ["N", 0.8849, 0.123, 0.519], ["N", 0.4995, 0.3721, 0.3509], ["N", 0.3055, 0.2118, 0.3525], ["N", 0.7134, 0.2836, 0.6908], ["Si", 0.71, 0.9489, 0.7935], ["Si", 0.3831, 0.347, 0.0602], ["N", 0.413, 0.8951, 0.3882], ["N", 0.3193, 0.3004, 0.5457], ["Si", 0.8997, 0.6769, 0.0694], ["N", 0.0077, 0.9689, 0.5811], ["Si", 0.8615, 0.9799, 0.5592], ["N", 0.7909, 0.9898, 0.9139], ["N", 0.8333, 0.8014, 0.0621], ["N", 0.842, 0.4207, 0.858], ["N", 0.7968, 0.9928, 0.1898], ["N", 0.0438, 0.6121, 0.068], ["N", 0.3877, 0.0756, 0.6368], ["N", 0.4503, 0.8858, 0.6969], ["N", 0.0851, 0.7877, 0.7125], ["N", 0.0902, 0.3715, 0.0259], ["Si", 0.6144, 0.2031, 0.7715], ["N", 0.1447, 0.2107, 0.8593], ["Si", 0.4723, 0.9395, 0.0755], ["N", 0.6076, 0.9893, 0.085], ["Si", 0.0077, 0.4733, 0.116], ["Si", 0.1443, 0.4709, 0.3473], ["N", 0.1282, 0.1639, 0.2022], ["N", 0.268, 0.6894, 0.4795], ["N", 0.6014, 0.0626, 0.3227], ["N", 0.4613, 0.6153, 0.334], ["Si", 0.0312, 0.1374, 0.3055], ["N", 0.8789, 0.3818, 0.0972], ["N", 0.2331, 0.9649, 0.7908], ["N", 0.2825, 0.6417, 0.9767], ["N", 0.8627, 0.6531, 0.7358], ["N", 0.5113, 0.2135, 0.5132], ["Si", 0.4118, 0.2146, 0.6213], ["Si", 0.8961, 0.0401, 0.82], ["Si", 0.0262, 0.4297, 0.5754], ["N", 0.0988, 0.1624, 0.4382], ["Si", 0.7564, 0.5636, 0.2579], ["N", 0.0669, 0.7933, 0.4691], ["Si", 0.7962, 0.4534, 0.9939], ["Si", 0.8983, 0.5597, 0.8482], ["Si", 0.2027, 0.264, 0.4589], ["N", 0.0466, 0.5935, 0.843], ["N", 0.5973, 0.9989, 0.5236], ["N", 0.3601, 0.0182, 0.1704], ["Si", 0.0373, 0.2514, 0.7499], ["Si", 0.6196, 0.5811, 0.5634], ["N", 0.6955, 0.2183, 0.1447], ["N", 0.0686, 0.5972, 0.3581], ["Si", 0.8753, 0.9236, 0.2962], ["N", 0.4442, 0.855, 0.9551], ["Si", 0.1173, 0.6581, 0.4821], ["Si", 0.7202, 0.7001, 0.7098], ["Si", 0.0332, 0.1048, 0.5507], ["N", 0.4752, 0.2576, 0.7484], ["Si", 0.7491, 0.3498, 0.5713], ["Si", 0.2825, 0.1494, 0.2178], ["N", 0.67, 0.458, 0.5061], ["N", 0.2918, 0.2666, 0.1311], ["Si", 0.5198, 0.0033, 0.648], ["Si", 0.5576, 0.9336, 0.3947], ["N", 0.0326, 0.9978, 0.8414], ["N", 0.119, 0.3902, 0.465], ["N", 0.4339, 0.4791, 0.8055]]}, "run_times": ["r²SCAN and HSE06 on the channel's crystal in our DFT code (8 atoms): 8 s on 16 vCPUs (Intel Xeon).", "melt, quench and vibrations of the glass with PET-MAD, 6 runs (133 atoms): 1,193 to 2,616 s each on 4 vCPUs (AMD EPYC, Intel Xeon).", "r²SCAN relaxation of the glass in our DFT code, 4 runs (133 atoms): 79 to 290 s each on 16 vCPUs (AMD EPYC, Intel Xeon).", "levels of the glass in our DFT code, once with HSE06 and twice with dielectric-dependent PBE0, 4 runs (133 atoms): 159 to 554 s each on 16 vCPUs (AMD EPYC).", "r²SCAN relaxation of the glass in our DFT code, with no result, 2 runs: 426 to 489 s each on 16 vCPUs (AMD EPYC, Intel Xeon).", "melt and quench of the insulator on the channel with PET-MAD, 10 runs (302 atoms): 826 to 3,247 s each on 16 vCPUs (AMD EPYC, Intel Xeon).", "r²SCAN relaxation of the stack in our DFT code, 10 runs (398 atoms): 139 to 497 s each on 16 vCPUs (AMD EPYC, Intel Xeon)."]}